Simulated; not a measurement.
{"formula": "Ti10NiSb5", "space_group": "I422", "property": "optical response and colour of a metal", "method": {"name": "r²SCAN", "program": "dft", "known_error": "In our tests on 21 metals, its reflectance near 633 nm missed the measured one by 4 percentage points in the median, but by 19 to 28 in copper, TiN and AuAl₂, and in an earlier test by 38 in VN."}, "notes": ["The spectrum is that of independent particles, without local fields or spin–orbit coupling. The free electrons' damping isn't calculated, but taken as 0.1 eV. The transitions between bands are smeared by 0.1 eV, and their lifetimes, which would smooth peaks and dips, are left out.", "A reflectance is a flat surface's at normal incidence, and the colour is that of its mirror reflection in daylight. They and ε are means over polarisations. The film is free-standing and has that mean ε, and the sunlight is AM1.5G. The sphere is far smaller than the wavelength, and a value for a range is a mean over photon energy.", "The lowest plasmon is taken as the first energy at which ε₁ rises through zero with an ε₂ under 2, or under 5 if that zero is sharp. The strongest peak of energy loss can lie far higher. Over 8 eV ε₁ often grazes zero, so the plasmon can be many eV wide, and another zero could have counted. Its energy hasn't been tested against measurement."], "structure": {"cell": {"a": 10.461, "c": 5.193}, "sites": [["Ti", "4c", 0, 0.5, 0], ["Ti", "16k", 0.0755, 0.2193, 0.2415], ["Ni", "2a", 0, 0, 0], ["Sb", "2b", 0, 0, 0.5], ["Sb", "8j", 0.1635, 0.6635, 0.25]], "relaxed_in": "r²SCAN", "starting_structure": "a calculated one, made by putting other elements into a structure from the Materials Project or the Crystallography Open Database and relaxing it with the learned potential PET-OMat"}, "values": {"unscreened_plasma_energy_of_free_electrons_eV": 1.99, "least_unscreened_plasma_energy_over_polarisations_eV": 1.36, "polarisation_of_plasmon_and_onset": "along c", "lowest_plasmon_eV": 17.89, "interband_onset_eV": null, "reflectance_percent": {"450 nm": 42, "550 nm": 44, "633 nm": 47, "650 nm": 48}, "permittivity_at_633_nm": {"ε1": 0.97, "ε2": 14}, "interband_ε2": {"0.5 eV": 76, "0.75 eV": 48, "1 eV": 36, "1.25 eV": 31, "1.5 eV": 20, "2 eV": 14, "3 eV": 13, "5 eV": 9.4}, "colour_CIELAB": {"L*": 72, "a*": 2, "b*": 2, "C*": 3}, "sunlight_absorbed_by_an_opaque_piece_percent": 46, "daylight_through_a_10_nm_film_percent": 32, "width_of_hyperbolic_range_eV": 0.0, "absorption_of_a_small_sphere_in_water_um2_per_um3": {"400 to 700 nm": 16, "700 to 1350 nm": 6.2}, "mean_interband_ε2_from_800_to_2500_nm": 39}, "ground_state": {"method": "r²SCAN", "program": "dft", "energy_above_hull_meV_per_atom": 0, "magnetic_order": "none"}, "notes_on_the_results": {"notes": ["The free electrons' plasma energy is 1.99 eV (1.4 across c and 2.9 along c). The plasmon is given for light polarised along c, where the crystal conducts best. That polarisation's ε₁ first rises through zero at 2.16 eV, but with an ε₂ of 13 that is too damped to count as a plasmon. The lowest zero that is sharp, or has little loss, is the plasmon at 17.89 eV.", "For light polarised along c, the ε₂ of the transitions between bands is already over 1 at 0.3 eV, the lowest energy that is looked at, so no onset is given. A clear window, in which it stays under 1 just above the plasmon, is looked for only where the plasmon lies under 5 eV.", "At 633 nm, by axis, ε is 2.3 + 15i across c and −1.7 + 14i along c. Depending on the polarisation, it reflects 46% across c and 50% along c, a contrast of 4 points.", "The absorption of a small sphere of it in water has no strong, clear peak between 0.5 and 5 eV, but rises to 48 μm² per μm³ by 5 eV. The sphere's plasmon needs ε₁ near −3.5 and a small ε₂.", "From 0.3 eV, the lowest energy that is looked at, to 1.12 eV, ε₁ is negative for one polarisation and positive for another, and that is the widest of several such stretches. But to count as hyperbolic it has to be larger in size than ε₂ in both, and no such range is 0.05 eV wide. Within that stretch it comes nearest at 0.30 eV, where ε is 32 + 114i across c and −128 + 157i along c."]}, "run_times": {"this_property": ["r²SCAN single point with independent-particle optics (16 atoms, 320 k-points, 80-point k-mesh for the optics, 247 bands, k·p interpolation between the k-points): 3.2 min on 4 vCPUs (AMD EPYC)."]}}